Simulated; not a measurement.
{"formula": "La3Pd4Ag2", "space_group": "C2/m", "property": "plasma frequency and Fermi velocity", "method": {"name": "r²SCAN", "program": "The DFT code and BoltzTraP2 26.3.1", "known_error": "In our tests on 28 metals, its plasma frequencies missed the measured ones by 13% in the median and were mostly too high, most of all in the magnets Fe and FeSn, at 1.7 and 2.6 times the measured."}, "notes": ["BoltzTraP2 interpolated the bands from 2100 irreducible k-points. The sums over the Fermi surface are at 300 K, without spin–orbit coupling. The plasma frequency is Drude's, unscreened. All electrons are taken to have one mean free path λ, which isn't calculated. Correlations that make electrons heavier are left out."], "structure": {"cell": {"a": 10.017, "b": 4.66, "c": 8.82, "beta": 96.06}, "sites": [["La", "2a", 0, 0, 0], ["La", "4i", 0.3781, 0, 0.6204], ["Pd", "4i", 0.083, 0, 0.6347], ["Pd", "4i", 0.2851, 0, 0.9142], ["Ag", "4i", 0.3115, 0, 0.2281]], "relaxed_in": "r²SCAN", "starting_structure": "a calculated one from the Alexandria database"}, "values": {"plasma_frequency_eV": 2.85, "rms_fermi_velocity_1e5_m_per_s": 3.74, "resistivity_times_mean_free_path_1e-16_ohm_m2": 24.2, "lowest_plasma_frequency_eV": 2.37, "highest_plasma_frequency_eV": 3.16, "resistivity_times_mean_free_path_along_best_axis_1e-16_ohm_m2": 20.7, "resistivity_times_mean_free_path_along_worst_axis_1e-16_ohm_m2": 33.9}, "ground_state": {"method": "r²SCAN", "program": "dft", "energy_above_hull_meV_per_atom": 71, "magnetic_order": "none"}, "notes_on_the_results": {"notes": ["The plasma frequency is 3.16 eV along b, 2.96 normal to the ab plane and 2.37 along a, with a root mean square of 2.85. On their own k-mesh, these sums have 0.51 states per eV and atom at the Fermi level.", "The resistivity times λ is 20.7 × 10⁻¹⁶ Ω m² along b, 21.6 at 2° from the normal to the ab plane and 33.9 at 2° from a, with a harmonic mean of 24.2."]}, "run_times": {"this_property": ["r²SCAN single point with band energies, 8 runs (9 atoms, 240 k-points): from 19 s (bands at 296 k-points) to 1.7 min (bands at 1,050 k-points) on 16 vCPUs, summing to 6.3 min.", "BoltzTraP2, band interpolation and Boltzmann transport, 4 runs (9 atoms, 5 bands): from 2 s (112 irreducible k-points) to 20 s (2,100 irreducible k-points) on 4 vCPUs (AMD EPYC), summing to 29 s.", "Together these used 1.7 vCPU-hours."]}}